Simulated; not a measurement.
{"formula": "ZnInGaO4", "space_group": "R3m", "property": "point defect", "of": {"defect": "interstitial Ta"}, "method": {"name": "HSE06 supercell at one k-point, with the atoms relaxed from where r²SCAN left them after a search in PBEsol, and corrected for its size, with r²SCAN's changes of energy in a larger supercell of 175 atoms", "program": "VASP 6.6.1, with our DFT code for the band gap and the permittivities, and pydefect 0.10.1 for the correction", "known_error": "Twelve levels of V to Ni in five semiconductors, none an oxide or halide, lay 0.2 eV too near the valence band on average and up to 0.75; those tests had no larger supercell, no relaxation in the hybrid and no 4d or 5d guest. This method failed a later check on impurities of many sorts, though it would have passed without the cases in Ge. It missed 11 of 52 measured levels, and we allowed at most a fifth. With each missed one put at a band edge, it was off by 17% of the gap on average, and a guess of mid-gap by 24%. That leaves out 54 more, which it hadn't settled or hadn't been run for. Of the 33 in hosts other than Ge it missed 2, and was off by 9%, against that guess's 24%."}, "notes": ["Charges from +5 to +1 were calculated, in a supercell of 63 atoms whose images lie 9.9 Å apart. There, at one mean-value k-point, away from Γ, VASP relaxed 37 defect structures with PBEsol, and then, with r²SCAN, the best at each charge that the defect held. A relaxation stops, often at its first step in the second functional, once it is predicted to gain under 4 meV more in the first or 8 meV in the second, and that gain is counted. One that runs out of steps may have up to 50 meV left. The size correction (after Kumagai and Oba) uses a static permittivity of 9.4 to 13.0 by axis.", "Each charge's spin was chosen at a k-point that splits degenerate levels, and in PBEsol unless another came close there, so a higher one may be the true one. Only its likeliest places were calculated, so a lower one may have been missed. Only the nearest neighbours are listed, so longer bonds may be left out.", "Spin–orbit coupling is left out, though it is strong in the 5d shell of Ta, so any level or spin that involves that shell is less sure.", "The remaining notes are on the crystal's structure and ground state.", "The gap of an oxide of Zn, Cd, In or tetravalent Sn in r²SCAN is often half the real one."], "caution": "Some of these results are doubtful; see the notes after them.", "structure": {"cell": {"a": 3.311, "c": 25.764}, "sites": [["Zn", "3a", 0, 0, 0], ["In", "3a", 0, 0, 0.2157], ["Ga", "3a", 0, 0, 0.4316], ["O", "3a", 0, 0, 0.0977], ["O", "3a", 0, 0, 0.3553], ["O", "3a", 0, 0, 0.5074], ["O", "3a", 0, 0, 0.9235]], "relaxed_in": "r²SCAN", "starting_structure": "a calculated one from the Materials Project"}, "values": {"host_band_gap_eV": 3.03, "stable_charges": null, "transition_levels": [{"charges": "+5/+3", "above_valence_band_eV": null, "below_conduction_band_eV": null}, {"charges": "+3/+2", "above_valence_band_eV": null, "below_conduction_band_eV": null}, {"charges": "+2/+1", "above_valence_band_eV": null, "below_conduction_band_eV": null}, {"charges": "+1/0", "above_valence_band_eV": null, "below_conduction_band_eV": null}]}, "ground_state": {"method": "r²SCAN", "program": "our DFT code", "energy_above_hull_meV_per_atom": 22, "magnetic_order": "none"}, "notes_on_the_results": {"notes": ["VASP then relaxed the perfect cell and five of the defect's structures in HSE06, on the same lattice. The perfect cell's atoms moved by up to 0.02 Å, which gained 0.02 eV, and the defect's structures were given the same moves beforehand. The valence-band top is the perfect cell's highest level, moved by r²SCAN's step from its k-point to the true top. The gap of 3.03 eV is HSE06's by our DFT code on r²SCAN's structure, plus the 0.02 eV by which relaxing widened it at the cell's k-point.", "With r²SCAN, VASP also relaxed the states that are stable or nearly so in a larger supercell, of 175 atoms whose images lie 12.8 Å apart, and corrected them likewise. That changed their energies by −0.89 eV at +5, −0.67 eV at +4 and −0.38 eV at +3. HSE06 wasn't run in that cell, and its energies at those charges are given the same changes. A still larger cell might move a level by up to as much again, either way.", "As the Fermi level rises through the gap, the defect's charge seems to go from +5 to +3, then +2, then +1, then 0. (+5/+3) isn't settled: at a charge of +4, the study in r²SCAN, with self-interaction taken out, traps its electron, and the hybrid binds it less than that study does, and by under 0.6 eV if at all, starting from a structure from that study. Whatever that state's energy, the charges +5 and +3 cross 2.46 eV above the valence-band top and 0.57 eV below the conduction-band bottom. The charge of +3 may not be stable at all, since the state at a charge of +4 may lie lower. (+3/+2) isn't settled: at a charge of +2, no state was found that holds its electron, but with a calculated band mass of 0.23 free-electron masses that would be bound too tightly for a hydrogen-like model. (+2/+1) isn't settled: at a charge of +2, no state was found that holds its electron, but with a calculated band mass of 0.23 free-electron masses that would be bound too tightly for a hydrogen-like model. (+1/0) isn't settled: at a charge of +1, a further electron may well be held like the one before it, but this method can't show by how much. It isn't known whether the defect can turn negative.", "Counting from the valence-band top, the study from r²SCAN's energies, in HSE06's gap of 3.01 eV on r²SCAN's structure, has (+5/+4) at 2.25 eV; (+4/+3) unsettled at 2.60 eV; (+3/+2) not settled; (+2/+1) not settled; (+1/0) not settled. That study's energy at a charge of +4 isn't plain r²SCAN's, whose self-interaction tends to spread a carrier. The trapped electron's energy is taken from its orbital, as calculated in the same structure without that carrier. Not all of that study's levels are settled.", "At a charge of +3, it has 4 O at 1.89 to 1.95 Å, and one In atom has moved 0.9 Å away from it. At a charge of +5, it has 6 O at 1.94 to 2.12 Å.", "In HSE06 some of the charge is in a band at a charge of +2, so that state is left out.", "The defect's own relaxation in HSE06 gained 0.05 eV at +5 and 0.05 eV at +3. With self-interaction taken out, the study in r²SCAN traps an electron 0.76 eV from the conduction-band bottom, at a charge of +4. Methods can differ by half an eV or more on such a carrier, even on one structure.", "Where Ta has a partly filled d or f shell, its levels are less sure, since its starting structures and spins come from semilocal functionals, and a hybrid too can misplace such a shell. At a charge of +5 the correction for the cell's size is 5.8 eV. It takes the charge as a point, and hasn't been tested here at so high a charge, so what rests on that state is less sure than usual.", "These further numbers aren't settled. A state at a charge of +4 isn't counted, since a carrier is bound less than in r²SCAN with its self-interaction taken out. A state at a charge of +2 isn't counted, since some of the charge is in a band. If they are counted, then by HSE06's own states, at +5, +4, +3 and +2, the metastable (+5/+4) lies 0.40 eV below the conduction-band bottom, and (+3/+2) lies 0.70 eV inside the conduction band. The energy of so spread an electron depends on the cell. At its one k-point, the perfect crystal's lowest empty level lies 0.98 eV above the conduction-band bottom, and the electron gains up to 0.18 eV by exchange with itself. At a charge of +4 another structure lies 0.14 eV lower, but there some of the charge is in a band.", "HSE06 often makes so wide a gap too narrow, by a few tenths of an eV or, in the widest, by over 2 eV, so levels may lie further from one edge or both than is given, and one just inside the true gap may be missed.", "This defect has no settled list of stable charges in HSE06 or DD-RSH-CAM, so the functionals aren't compared on those, or on whether it has donor or acceptor levels. No level has a value in two of them. These results aren't independent: each hybrid starts from r²SCAN's structures and spins and tries no other charge, and r²SCAN takes HSE06's band edges.", "Across a series of dopants between the atoms in this crystal, r²SCAN, HSE06 and DD-RSH-CAM agree on the trend of the levels that all three give as values. Among 9 dopants, 10 pairs of those levels have the same charges and lie at least 5% of the gap apart in some functional, and all three put 10 of these pairs in the same order. That leaves out any level that one of them doesn't settle, on which they may agree less. On whether a dopant can turn positive, negative, both or neither anywhere in the gap, they agree for 8 of the 9 whose stable charges all three give."]}, "run_times": {"this_property": ["Our DFT code, r²SCAN single point (7 atoms, 121 k-points): 4 s on 4 vCPUs (AMD EPYC).", "Our DFT code, HSE06 single point with band energies (7 atoms, 121 k-points, bands at 3 k-points): 31 s on 16 vCPUs (AMD EPYC).", "Our DFT code, r²SCAN single point with band energies (7 atoms, 432 k-points, bands at 4 k-points): 5 s on 4 vCPUs (AMD EPYC).", "Our DFT code, r²SCAN DFPT Γ-point phonons, permittivity and Born charges with their ground state (7 atoms, 256 k-points, further k-points of its own for the field's response): 15 s on 16 vCPUs (AMD EPYC).", "pydefect, finite-size charge corrections, 53 runs: 1 to 4 s each on 4 vCPUs, summing to 2.0 min.", "Its runs, timed or not, include those on the perfect crystal, and the semilocal search for the defect's structures."]}}